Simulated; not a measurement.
{"material": "Si₀.₈₄₃₇₅Ge₀.₁₅₆₂₅/Ge on Si₀.₅Ge₀.₅(001)", "family": "junctions of silicon, germanium and tin", "design": {"substrate": "Si0.5Ge0.5", "face": "001", "first": "Si0.84375Ge0.15625", "second": "Ge"}, "junction": "Si₀.₈₄₃₇₅Ge₀.₁₅₆₂₅/Ge on Si₀.₅Ge₀.₅(001)", "substrate": "Si0.5Ge0.5", "face": "001", "method": "VASP. Each layer is strained to the substrate's lattice and relaxed in r²SCAN+rVV10. Its band edges are HSE06's, plus the shift that spin–orbit coupling gives the valence edge in r²SCAN. A superlattice of the two, relaxed in r²SCAN, lines them up. An alloy's conduction edge is the centre of its lowest unfolded valley. Its valence edge comes from the centre of its cell's three top levels, split again by the standard three-band formula, with its parents' calculated splitting under this strain and the cell's own strength of spin–orbit coupling.", "check_against_measurements": {"summary": "Against 19 measured junctions on (001), the barrier for holes missed by 0.10 eV on average, which passed narrowly. Most were measured by only one laboratory each, 17 have pure silicon as one side, and only three differ in tin, by up to 10%. The four barriers for electrons all join silicon to alloys with at most 35% germanium, so those in germanium-rich or tin alloys are unchecked, as are junctions of germanium with its tin alloys, the (110) face and the gaps.", "properties": {"barrier for holes": {"bar": "met", "least_change_taken_as_resolved": "0.2 eV"}, "barrier for electrons": {"bar": "missed, with only four measured junctions against the six needed, though those were 0.05 eV off on average", "least_change_taken_as_resolved": "0.2 eV"}}}, "limits": "The atoms are at rest and the interfaces abrupt. Each layer is taken as coherent and uniform, whether or not it could be grown so. This method's gaps are mostly too small, by up to about 0.3 eV in cubic III–V compounds, 0.5 in cubic II–VI ones and 0.9 in ZnO, so it can close a narrow gap that is really open. Against the centre of the top levels in cells of 256 atoms, in r²SCAN without spin–orbit coupling, an alloy's valence edge was mostly within 0.04 eV, but up to 0.12 too low in alloys of very unlike anions, whose highest, partly localised level lay up to 0.18 above it. The small cell also mixes the valleys, so the conduction edge can lie 0.3 eV above the cell's lowest level, and is then uncertain by about 0.1.", "definition": "A barrier is the step in energy that a carrier meets in passing from the first layer into the second, as the mean of the superlattice's two interfaces. For electrons it is the second layer's conduction edge less the first's, and for holes the first layer's valence edge less the second's.", "barriers_eV": {"HSE06": {"electrons": 0.546, "holes": -0.625}, "HSE06 with spin–orbit coupling": {"electrons": 0.546, "holes": -0.714}}, "alignment_as_calculated": "of type II, with electrons in the first layer and holes in the second, whose edges lie 0.13 eV apart (within the method's error of touching)", "first_layer": {"material": "Si0.84375Ge0.15625", "cell": "one special quasirandom structure of 32 atoms", "unstrained_a_by_Vegards_law_A": 5.466, "mean_strain_in_plane_percent": 1.37, "strain_along_growth_axis_percent": -1.19, "mean_tensile_stress_in_plane_GPa": 2.5, "mean_bond_lengths_A": {"Ge–Ge": 2.448, "Si–Ge": 2.402, "Si–Si": 2.369}, "band_gap_eV": {"HSE06": 0.857, "HSE06 with spin–orbit coupling": 0.849}, "HSE06_valleys_above_conduction_edge_eV": {"Δ": [0.24, 0.24, 0.0], "X": [0.32, 0.32, 0.14], "L": [0.93, 0.93, 0.93, 0.94], "Γ": [2.2]}, "splitting_of_top_two_valence_bands_from_its_parents_under_this_strain_eV": 0.153, "small_cells_own_highest_level_above_the_valence_edge_eV": 0.002, "structure_before_relaxing": {"cell_A": [[7.836, 0.0, 0.0], [0.0, 7.836, 0.0], [0.0, 0.0, 10.793]], "symbols": ["Si", "Si", "Si", "Si", "Si", "Si", "Si", "Si", "Si", "Si", "Si", "Ge", "Si", "Si", "Si", "Ge", "Ge", "Si", "Si", "Si", "Si", "Si", "Si", "Si", "Si", "Ge", "Si", "Si", "Si", "Si", "Si", "Ge"], "positions_A": [[0.0, 0.0, 0.675], [1.959, 0.0, 2.024], [1.959, 1.959, 3.373], [0.0, 1.959, 4.722], [0.0, 0.0, 6.071], [1.959, 0.0, 7.42], [1.959, 1.959, 8.769], [0.0, 1.959, 10.118], [0.0, 3.918, 0.675], [1.959, 3.918, 2.024], [1.959, 5.877, 3.373], [0.0, 5.877, 4.722], [0.0, 3.918, 6.071], [1.959, 3.918, 7.42], [1.959, 5.877, 8.769], [0.0, 5.877, 10.118], [3.918, 0.0, 0.675], [5.877, 0.0, 2.024], [5.877, 1.959, 3.373], [3.918, 1.959, 4.722], [3.918, 0.0, 6.071], [5.877, 0.0, 7.42], [5.877, 1.959, 8.769], [3.918, 1.959, 10.118], [3.918, 3.918, 0.675], [5.877, 3.918, 2.024], [5.877, 5.877, 3.373], [3.918, 5.877, 4.722], [3.918, 3.918, 6.071], [5.877, 3.918, 7.42], [5.877, 5.877, 8.769], [3.918, 5.877, 10.118]]}, "structure_after_relaxing": {"cell_A": [[7.836, 0.0, 0.0], [0.0, 7.836, 0.0], [0.0, 0.0, 10.802]], "symbols": ["Si", "Si", "Si", "Si", "Si", "Si", "Si", "Si", "Si", "Si", "Si", "Ge", "Si", "Si", "Si", "Ge", "Ge", "Si", "Si", "Si", "Si", "Si", "Si", "Si", "Si", "Ge", "Si", "Si", "Si", "Si", "Si", "Ge"], "positions_A": [[0.001, 0.025, 0.696], [1.938, 0.01, 2.05], [1.956, 1.961, 3.391], [0.003, 1.959, 4.738], [0.003, 0.028, 6.097], [1.963, 0.011, 7.422], [1.959, 1.96, 8.773], [0.004, 1.957, 10.124], [0.024, 3.894, 0.675], [1.962, 3.906, 2.029], [1.979, 5.874, 3.359], [0.004, 5.878, 4.736], [-0.0, 3.891, 6.09], [1.959, 3.908, 7.415], [1.954, 5.877, 8.726], [0.004, 5.881, 10.122], [3.918, 0.03, 0.691], [5.898, 0.01, 2.052], [5.881, 1.937, 3.412], [3.915, 1.955, 4.731], [3.915, 0.004, 6.076], [5.874, 0.011, 7.423], [5.877, 1.964, 8.779], [3.914, 1.98, 10.103], [3.894, 3.889, 0.668], [5.874, 3.906, 2.03], [5.857, 5.897, 3.38], [3.915, 5.881, 4.728], [3.918, 3.914, 6.069], [5.877, 3.908, 7.416], [5.882, 5.874, 8.732], [3.914, 5.854, 10.099]]}}, "second_layer": {"material": "Ge", "cell": "four atoms", "unstrained_a_by_Vegards_law_A": 5.65, "mean_strain_in_plane_percent": -1.93, "strain_along_growth_axis_percent": 1.45, "mean_tensile_stress_in_plane_GPa": -3.0, "mean_bond_lengths_A": {"Ge–Ge": 2.427}, "band_gap_eV": {"HSE06": 0.778, "HSE06 with spin–orbit coupling": 0.681}, "HSE06_valleys_above_conduction_edge_eV": {"L": [0.0, 0.0, 0.0, 0.0], "Δ": [0.03, 0.03, 0.36], "X": [0.25, 0.25, 0.54], "Γ": [0.27]}, "r2SCAN_splitting_of_top_two_valence_bands_eV": 0.123, "structure_before_relaxing": {"cell_A": [[3.918, 0.0, 0.0], [0.0, 3.918, 0.0], [0.0, 0.0, 5.754]], "symbols": ["Ge", "Ge", "Ge", "Ge"], "positions_A": [[0.0, 0.0, 0.719], [1.959, 0.0, 2.158], [1.959, 1.959, 3.597], [0.0, 1.959, 5.035]]}, "structure_after_relaxing": {"cell_A": [[3.918, 0.0, 0.0], [0.0, 3.918, 0.0], [0.0, 0.0, 5.732]], "symbols": ["Ge", "Ge", "Ge", "Ge"], "positions_A": [[0.0, -0.0, 0.716], [1.959, 0.0, 2.149], [1.959, 1.959, 3.582], [-0.0, 1.959, 5.015]]}}, "superlattice_before_relaxing": {"cell_A": [[7.836, 0.0, 0.0], [0.0, 7.836, 0.0], [0.0, 0.0, 33.399]], "symbols": ["Si", "Si", "Si", "Si", "Si", "Si", "Si", "Si", "Si", "Si", "Si", "Ge", "Si", "Si", "Si", "Ge", "Ge", "Si", "Si", "Si", "Si", "Si", "Si", "Si", "Si", "Ge", "Si", "Si", "Si", "Si", "Si", "Ge", "Si", "Si", "Si", "Si", "Si", "Si", "Si", "Ge", "Ge", "Si", "Si", "Si", "Si", "Ge", "Si", "Si", "Ge", "Ge", "Ge", "Ge", "Ge", "Ge", "Ge", "Ge", "Ge", "Ge", "Ge", "Ge", "Ge", "Ge", "Ge", "Ge", "Ge", "Ge", "Ge", "Ge", "Ge", "Ge", "Ge", "Ge", "Ge", "Ge", "Ge", "Ge", "Ge", "Ge", "Ge", "Ge", "Ge", "Ge", "Ge", "Ge", "Ge", "Ge", "Ge", "Ge", "Ge", "Ge", "Ge", "Ge", "Ge", "Ge", "Ge", "Ge"], "positions_A": [[0.001, 0.025, 0.696], [1.938, 0.01, 2.05], [1.956, 1.961, 3.391], [0.003, 1.959, 4.738], [0.003, 0.028, 6.097], [1.963, 0.011, 7.422], [1.959, 1.96, 8.773], [0.004, 1.957, 10.124], [0.024, 3.894, 0.675], [1.962, 3.906, 2.029], [1.979, 5.874, 3.359], [0.004, 5.878, 4.736], [7.836, 3.891, 6.09], [1.959, 3.908, 7.415], [1.954, 5.877, 8.726], [0.004, 5.881, 10.122], [3.918, 0.03, 0.691], [5.898, 0.01, 2.052], [5.881, 1.937, 3.412], [3.915, 1.955, 4.731], [3.915, 0.004, 6.076], [5.874, 0.011, 7.423], [5.877, 1.964, 8.779], [3.914, 1.98, 10.103], [3.894, 3.889, 0.668], [5.874, 3.906, 2.03], [5.857, 5.897, 3.38], [3.915, 5.881, 4.728], [3.918, 3.914, 6.069], [5.877, 3.908, 7.416], [5.882, 5.874, 8.732], [3.914, 5.854, 10.099], [0.001, 0.025, 11.498], [1.938, 0.01, 12.852], [1.956, 1.961, 14.193], [0.003, 1.959, 15.54], [0.024, 3.894, 11.477], [1.962, 3.906, 12.831], [1.979, 5.874, 14.161], [0.004, 5.878, 15.538], [3.918, 0.03, 11.493], [5.898, 0.01, 12.854], [5.881, 1.937, 14.214], [3.915, 1.955, 15.533], [3.894, 3.889, 11.47], [5.874, 3.906, 12.832], [5.857, 5.897, 14.182], [3.915, 5.881, 15.53], [0.0, 0.0, 16.919], [1.959, 0.0, 18.352], [1.959, 1.959, 19.785], [0.0, 1.959, 21.218], [0.0, 0.0, 22.651], [1.959, 0.0, 24.084], [1.959, 1.959, 25.517], [0.0, 1.959, 26.95], [0.0, 0.0, 28.383], [1.959, 0.0, 29.816], [1.959, 1.959, 31.249], [0.0, 1.959, 32.682], [0.0, 3.918, 16.919], [1.959, 3.918, 18.352], [1.959, 5.877, 19.785], [0.0, 5.877, 21.218], [0.0, 3.918, 22.651], [1.959, 3.918, 24.084], [1.959, 5.877, 25.517], [0.0, 5.877, 26.95], [0.0, 3.918, 28.383], [1.959, 3.918, 29.816], [1.959, 5.877, 31.249], [0.0, 5.877, 32.682], [3.918, 0.0, 16.919], [5.877, 0.0, 18.352], [5.877, 1.959, 19.785], [3.918, 1.959, 21.218], [3.918, 0.0, 22.651], [5.877, 0.0, 24.084], [5.877, 1.959, 25.517], [3.918, 1.959, 26.95], [3.918, 0.0, 28.383], [5.877, 0.0, 29.816], [5.877, 1.959, 31.249], [3.918, 1.959, 32.682], [3.918, 3.918, 16.919], [5.877, 3.918, 18.352], [5.877, 5.877, 19.785], [3.918, 5.877, 21.218], [3.918, 3.918, 22.651], [5.877, 3.918, 24.084], [5.877, 5.877, 25.517], [3.918, 5.877, 26.95], [3.918, 3.918, 28.383], [5.877, 3.918, 29.816], [5.877, 5.877, 31.249], [3.918, 5.877, 32.682]]}, "superlattice_after_relaxing": {"cell_A": [[7.836, 0.0, 0.0], [0.0, 7.836, 0.0], [0.0, 0.0, 33.399]], "symbols": ["Si", "Si", "Si", "Si", "Si", "Si", "Si", "Si", "Si", "Si", "Si", "Ge", "Si", "Si", "Si", "Ge", "Ge", "Si", "Si", "Si", "Si", "Si", "Si", "Si", "Si", "Ge", "Si", "Si", "Si", "Si", "Si", "Ge", "Si", "Si", "Si", "Si", "Si", "Si", "Si", "Ge", "Ge", "Si", "Si", "Si", "Si", "Ge", "Si", "Si", "Ge", "Ge", "Ge", "Ge", "Ge", "Ge", "Ge", "Ge", "Ge", "Ge", "Ge", "Ge", "Ge", "Ge", "Ge", "Ge", "Ge", "Ge", "Ge", "Ge", "Ge", "Ge", "Ge", "Ge", "Ge", "Ge", "Ge", "Ge", "Ge", "Ge", "Ge", "Ge", "Ge", "Ge", "Ge", "Ge", "Ge", "Ge", "Ge", "Ge", "Ge", "Ge", "Ge", "Ge", "Ge", "Ge", "Ge", "Ge"], "positions_A": [[0.001, 0.001, 0.705], [1.936, 0.003, 2.057], [1.956, 1.962, 3.389], [0.003, 1.958, 4.736], [0.004, 0.03, 6.097], [1.963, 0.012, 7.419], [1.959, 1.96, 8.769], [0.004, 1.957, 10.119], [0.024, 3.917, 0.683], [1.962, 3.914, 2.032], [1.98, 5.873, 3.369], [0.004, 5.877, 4.741], [7.836, 3.888, 6.09], [1.959, 3.907, 7.412], [1.954, 5.877, 8.721], [0.004, 5.881, 10.117], [3.917, 0.006, 0.701], [5.9, 0.003, 2.058], [5.88, 1.938, 3.41], [3.915, 1.955, 4.73], [3.915, 0.006, 6.075], [5.874, 0.012, 7.42], [5.877, 1.964, 8.774], [3.914, 1.98, 10.096], [3.893, 3.912, 0.674], [5.873, 3.913, 2.033], [5.856, 5.896, 3.39], [3.915, 5.881, 4.735], [3.918, 3.913, 6.069], [5.878, 3.907, 7.413], [5.882, 5.874, 8.727], [3.914, 5.854, 10.093], [0.001, 0.026, 11.492], [1.938, 0.012, 12.845], [1.956, 1.962, 14.188], [0.004, 1.96, 15.529], [0.024, 3.893, 11.47], [1.962, 3.904, 12.822], [1.982, 5.873, 14.146], [0.005, 5.875, 15.513], [3.918, 0.03, 11.486], [5.899, 0.012, 12.847], [5.881, 1.938, 14.21], [3.914, 1.954, 15.52], [3.894, 3.889, 11.463], [5.874, 3.904, 12.824], [5.855, 5.897, 14.168], [3.914, 5.882, 15.508], [0.006, 0.023, 16.927], [1.965, 0.002, 18.357], [1.964, 1.96, 19.788], [-0.0, 1.96, 21.216], [-0.0, -0.0, 22.65], [1.959, -0.0, 24.086], [1.959, 1.959, 25.521], [-0.001, 1.958, 26.953], [-0.002, 0.0, 28.389], [1.957, -0.002, 29.821], [1.951, 1.958, 31.25], [0.004, 1.956, 32.71], [0.0, 3.895, 16.928], [1.967, 3.915, 18.35], [1.961, 5.876, 19.783], [-0.0, 5.877, 21.215], [-0.001, 3.918, 22.651], [1.959, 3.918, 24.087], [1.959, 5.878, 25.521], [-0.001, 5.878, 26.954], [-0.0, 3.918, 28.385], [1.954, 3.92, 29.823], [1.953, 5.879, 31.257], [0.004, 5.88, 32.71], [3.913, -0.002, 16.902], [5.871, 0.002, 18.348], [5.872, 1.959, 19.785], [3.919, 1.959, 21.223], [3.918, -0.001, 22.653], [5.877, -0.0, 24.086], [5.877, 1.959, 25.52], [3.919, 1.959, 26.956], [3.92, 0.001, 28.392], [5.879, -0.002, 29.83], [5.885, 1.963, 31.259], [3.914, 1.981, 32.676], [3.918, 3.92, 16.894], [5.869, 3.916, 18.349], [5.875, 5.877, 19.78], [3.919, 5.877, 21.218], [3.919, 3.919, 22.654], [5.878, 3.918, 24.087], [5.877, 5.877, 25.52], [3.919, 5.877, 26.957], [3.918, 3.918, 28.392], [5.882, 3.92, 29.824], [5.882, 5.874, 31.266], [3.913, 5.857, 32.687]]}, "run_times": ["r²SCAN+rVV10 relaxation of a strained layer in VASP, 2 runs (4 to 32 atoms): 169 to 821 s each on 16 vCPUs (Intel Xeon).", "r²SCAN and HSE06 levels of a strained layer in VASP, 2 runs (4 to 32 atoms): 235 to 625 s each on 16 vCPUs (AMD EPYC, Intel Xeon).", "r²SCAN levels of a strained layer, without and with spin–orbit coupling, in VASP, 2 runs (4 to 32 atoms): 37 to 342 s each on 16 vCPUs (AMD EPYC, Intel Xeon).", "r²SCAN relaxation of the superlattice in VASP (96 atoms): 3,831 s on 60 vCPUs (AMD EPYC)."]}